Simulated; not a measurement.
{"series": "Ions by the loss of OiPr from S(OiPr)X, in the gas", "what_changes": "the ligand X", "about": "These values are gathered from the members' own records, and the series may have further members that aren't given here. A pair of members is compared in the methods that have both. The methods disagree on it if two put it in opposite orders, each by more than any stated margin, and it's otherwise too close to tell if one is within that margin. Signs are counted likewise. A percentage is null where the mean size is within the margin. Agreement between methods doesn't show that they're right.", "quantities": [{"quantity": "the threshold at 0 K of dissociative attachment, with the electron on what is lost, in eV", "methods_and_checks": ["A threshold is the least energy that an electron has to bring for the parts at rest, with no barrier or resonance calculated, and a negative one means that the step gives out energy. Single points in PySCF, in a triple-zeta basis with diffuse functions (quadruple zeta for CCSD(T)), on ωB97X-D3(BJ) structures, with a shared spin–orbit shift and, unless the value is vertical, zero-point energy. A member may never have been made. Each ion has the lowest form that any start reached. Other isomers weren't searched for, and may lie lower. Thresholds of attachment aren't checked against measurements."], "members": [{"member": "e⁻ + SH(OiPr) → SH + OiPr⁻ (X = H)", "ωB97M-V": 0.9, "PBE0-D3(BJ)": 0.86, "r²SCAN-D4": 0.72, "B2GP-PLYP-D3(BJ)": 0.77, "CCSD(T)": 0.79}, {"member": "e⁻ + S(OH)(OiPr) → S(OH) + OiPr⁻ (X = OH, hydroxo)", "ωB97M-V": 1.1, "PBE0-D3(BJ)": 1.05, "r²SCAN-D4": 0.96, "B2GP-PLYP-D3(BJ)": 1.0, "CCSD(T)": 1.03}, {"member": "e⁻ + S(OiPr)2 → S(OiPr) + OiPr⁻ (X = OiPr, isopropoxo)", "ωB97M-V": 1.05, "PBE0-D3(BJ)": 1.0, "r²SCAN-D4": 0.89, "B2GP-PLYP-D3(BJ)": 0.94, "CCSD(T)": 1.01}], "agreement": {"margin": 0.05, "all methods": {"on_each_member's_sign": {"agree": 3, "disagree": 0}, "on_each_pair's_order": {"agree": 2, "disagree": 0, "too_close_to_tell": 1}}, "PBE0-D3(BJ) against ωB97M-V": {"on_each_member's_sign": {"agree": 3, "disagree": 0}, "on_each_pair's_order": {"agree": 2, "disagree": 0, "too_close_to_tell": 1}, "mean_difference": -0.0467, "mean_absolute_difference_as_percent_of_the_mean_size": 4.6, "mean_absolute_difference_in_changes_between_members_as_percent_of_their_mean_size": 5.0}, "r²SCAN-D4 against ωB97M-V": {"on_each_member's_sign": {"agree": 3, "disagree": 0}, "on_each_pair's_order": {"agree": 2, "disagree": 0, "too_close_to_tell": 1}, "mean_difference": -0.16, "mean_absolute_difference_as_percent_of_the_mean_size": 15.7, "mean_absolute_difference_in_changes_between_members_as_percent_of_their_mean_size": 20.0}, "B2GP-PLYP-D3(BJ) against ωB97M-V": {"on_each_member's_sign": {"agree": 3, "disagree": 0}, "on_each_pair's_order": {"agree": 2, "disagree": 0, "too_close_to_tell": 1}, "mean_difference": -0.113, "mean_absolute_difference_as_percent_of_the_mean_size": 11.1, "mean_absolute_difference_in_changes_between_members_as_percent_of_their_mean_size": 15.0}, "CCSD(T) against ωB97M-V": {"on_each_member's_sign": {"agree": 3, "disagree": 0}, "on_each_pair's_order": {"agree": 2, "disagree": 0, "too_close_to_tell": 1}, "mean_difference": -0.0733, "mean_absolute_difference_as_percent_of_the_mean_size": 7.2, "mean_absolute_difference_in_changes_between_members_as_percent_of_their_mean_size": 35.0}}}, {"quantity": "the threshold at 0 K of dissociative ionisation, in eV", "methods_and_checks": ["A threshold is the least energy that an electron has to bring for the parts at rest, with no barrier or resonance calculated, and a negative one means that the step gives out energy. Single points in PySCF, in a triple-zeta basis with diffuse functions (quadruple zeta for CCSD(T)), on ωB97X-D3(BJ) structures, with a shared spin–orbit shift and, unless the value is vertical, zero-point energy. A member may never have been made. Each ion has the lowest form that any start reached. Other isomers weren't searched for, and may lie lower. The check that follows covers only the members that are marked as within it. On 16 measured thresholds of dissociative ionisation (of halomethanes, three hydrides and three carbonyls), ωB97M-V is off by a mean of 0.25 eV (2.1%), which passes the limit of 3% that was set beforehand, as do its trends."], "members": [{"member": "e⁻ + SH(OiPr) → SH⁺ + OiPr + 2 e⁻ (X = H)", "ωB97M-V": 13.01, "PBE0-D3(BJ)": 12.84, "r²SCAN-D4": 12.76, "B2GP-PLYP-D3(BJ)": 12.84, "CCSD(T)": 12.97}, {"member": "e⁻ + S(OH)(OiPr) → S(OH)⁺ + OiPr + 2 e⁻ (X = OH, hydroxo)", "ωB97M-V": 12.25, "PBE0-D3(BJ)": 12.05, "r²SCAN-D4": 11.94, "B2GP-PLYP-D3(BJ)": 12.12, "CCSD(T)": 12.31}, {"member": "e⁻ + S(OiPr)2 → S(OiPr)⁺ + OiPr + 2 e⁻ (X = OiPr, isopropoxo)", "ωB97M-V": 11.21, "PBE0-D3(BJ)": 10.99, "r²SCAN-D4": 10.81, "B2GP-PLYP-D3(BJ)": 11.05, "CCSD(T)": 11.32}], "agreement": {"margin": 0.05, "all methods": {"on_each_member's_sign": {"agree": 3, "disagree": 0}, "on_each_pair's_order": {"agree": 3, "disagree": 0}}, "PBE0-D3(BJ) against ωB97M-V": {"on_each_member's_sign": {"agree": 3, "disagree": 0}, "on_each_pair's_order": {"agree": 3, "disagree": 0}, "mean_difference": -0.197, "mean_absolute_difference_as_percent_of_the_mean_size": 1.6, "mean_absolute_difference_in_changes_between_members_as_percent_of_their_mean_size": 2.8}, "r²SCAN-D4 against ωB97M-V": {"on_each_member's_sign": {"agree": 3, "disagree": 0}, "on_each_pair's_order": {"agree": 3, "disagree": 0}, "mean_difference": -0.32, "mean_absolute_difference_as_percent_of_the_mean_size": 2.6, "mean_absolute_difference_in_changes_between_members_as_percent_of_their_mean_size": 8.3}, "B2GP-PLYP-D3(BJ) against ωB97M-V": {"on_each_member's_sign": {"agree": 3, "disagree": 0}, "on_each_pair's_order": {"agree": 3, "disagree": 0}, "mean_difference": -0.153, "mean_absolute_difference_as_percent_of_the_mean_size": 1.3, "mean_absolute_difference_in_changes_between_members_as_percent_of_their_mean_size": 2.2}, "CCSD(T) against ωB97M-V": {"on_each_member's_sign": {"agree": 3, "disagree": 0}, "on_each_pair's_order": {"agree": 3, "disagree": 0}, "mean_difference": 0.0433, "mean_absolute_difference_as_percent_of_the_mean_size": 0.6, "mean_absolute_difference_in_changes_between_members_as_percent_of_their_mean_size": 8.3}}}, {"quantity": "the threshold at 0 K of dissociative attachment, with the electron on what remains, in eV", "methods_and_checks": ["A threshold is the least energy that an electron has to bring for the parts at rest, with no barrier or resonance calculated, and a negative one means that the step gives out energy. Single points in PySCF, in a triple-zeta basis with diffuse functions (quadruple zeta for CCSD(T)), on ωB97X-D3(BJ) structures, with a shared spin–orbit shift and, unless the value is vertical, zero-point energy. A member may never have been made. Each ion has the lowest form that any start reached. Other isomers weren't searched for, and may lie lower. Thresholds of attachment aren't checked against measurements."], "members": [{"member": "e⁻ + SH(OiPr) → SH⁻ + OiPr (X = H)", "ωB97M-V": 0.35, "PBE0-D3(BJ)": 0.3, "r²SCAN-D4": 0.18, "B2GP-PLYP-D3(BJ)": 0.37, "CCSD(T)": 0.37}, {"member": "e⁻ + S(OH)(OiPr) → S(OH)⁻ + OiPr (X = OH, hydroxo)", "ωB97M-V": 1.24, "PBE0-D3(BJ)": 1.22, "r²SCAN-D4": 1.16, "B2GP-PLYP-D3(BJ)": 1.26, "CCSD(T)": 1.26}, {"member": "e⁻ + S(OiPr)2 → S(OiPr)⁻ + OiPr (X = OiPr, isopropoxo)", "ωB97M-V": 1.14, "PBE0-D3(BJ)": 1.1, "r²SCAN-D4": 1.03, "B2GP-PLYP-D3(BJ)": 1.16, "CCSD(T)": 1.17}], "agreement": {"margin": 0.05, "all methods": {"on_each_member's_sign": {"agree": 3, "disagree": 0}, "on_each_pair's_order": {"agree": 3, "disagree": 0}}, "PBE0-D3(BJ) against ωB97M-V": {"on_each_member's_sign": {"agree": 3, "disagree": 0}, "on_each_pair's_order": {"agree": 3, "disagree": 0}, "mean_difference": -0.0367, "mean_absolute_difference_as_percent_of_the_mean_size": 4.0, "mean_absolute_difference_in_changes_between_members_as_percent_of_their_mean_size": 3.4}, "r²SCAN-D4 against ωB97M-V": {"on_each_member's_sign": {"agree": 3, "disagree": 0}, "on_each_pair's_order": {"agree": 3, "disagree": 0}, "mean_difference": -0.12, "mean_absolute_difference_as_percent_of_the_mean_size": 13.2, "mean_absolute_difference_in_changes_between_members_as_percent_of_their_mean_size": 10.1}, "B2GP-PLYP-D3(BJ) against ωB97M-V": {"on_each_member's_sign": {"agree": 3, "disagree": 0}, "on_each_pair's_order": {"agree": 3, "disagree": 0}, "mean_difference": 0.02, "mean_absolute_difference_as_percent_of_the_mean_size": 2.2, "mean_absolute_difference_in_changes_between_members_as_percent_of_their_mean_size": 0.0}, "CCSD(T) against ωB97M-V": {"on_each_member's_sign": {"agree": 3, "disagree": 0}, "on_each_pair's_order": {"agree": 3, "disagree": 0}, "mean_difference": 0.0233, "mean_absolute_difference_as_percent_of_the_mean_size": 2.6, "mean_absolute_difference_in_changes_between_members_as_percent_of_their_mean_size": 1.1}}}]}